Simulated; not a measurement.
{"formula": "SrCa2Ag2Al7", "space_group": "R-3m", "property": "orbital make-up of the electronic states", "method": {"name": "r²SCAN, with Löwdin's projections of the states", "program": "our DFT code", "known_error": "In our tests on 61 crystals, our DFT code and VASP agreed within 0.05 eV on a centre and 1 point on a share nine times in ten, but another choice of orbitals often changes a share by 10 to 60% of itself, and typically moves a centre by 0.1 eV, or by 0.3 for an early metal's d and 0.7 for a metal's p."}, "notes": ["Our DFT code projects the states on free atoms' orbitals, made orthogonal by Löwdin's method, and our own script averages over energy, so counts and shares are approximate.", "A shell's centre is the mean energy of the middle 80% of its filled states, over all its element's atoms, and its marks are the means around their 10% and 90% points. Its count includes its share of the bonds, so a formally empty shell has one too.", "Energies are from the Fermi level, and states are counted down to −12 eV, or −17 for Al 3p. A shell may have gaps between its marks, so its centre is a mean and needn't be a level. Weight in a distant band can pull a mark far out, and the centre too.", "Densities of states are of both spins, and are converged to about 5%, except beside narrow peaks and in dips. Those at the Fermi level are averaged over about 0.1 eV, so beside a steep edge they take in its tail.", "The rest of the states lies in shells that aren't named, such as most elements' outer s, or in no orbital, as between the atoms. Most metals' empty p shells aren't projected on, so their neighbours' counts and shares take in part of that weight.", "The empty d shells of Sr and Ca are projected on for the shares, and not for the counts.", "The d shells of Sr and Ca are wide enough to take in part of the neighbours' states, so their weight at the Fermi level can be too high."], "structure": {"cell": {"a": 5.657, "c": 26.843}, "sites": [["Sr", "3a", 0, 0, 0], ["Ca", "6c", 0, 0, 0.1435], ["Ag", "6c", 0, 0, 0.3358], ["Al", "3b", 0, 0, 0.5], ["Al", "18h", 0.1636, 0.8364, 0.2509]], "relaxed_in": "r²SCAN", "starting_structure": "a calculated one from the Open Quantum Materials Database"}, "values": {"filled_shells": {"Ag 4d": {"electrons_per_atom": 9.8, "centre_eV": -5.66, "lower_mark_eV": -6.5, "upper_mark_eV": -4.6}, "Al 3p": {"electrons_per_atom": 2.6, "centre_eV": -2.89, "lower_mark_eV": -6.9, "upper_mark_eV": -0.6}}, "states_at_the_fermi_level_per_eV_per_atom": 0.38, "mean_states_per_eV_per_atom_in_ranges_from_the_fermi_level": {"−1.5 to 0 eV": 0.42, "−0.3 to 0 eV": 0.38, "0 to 0.3 eV": 0.35, "0 to 1.5 eV": 0.32}, "shares_at_the_fermi_level_percent": {"Al 3p": 52, "Ca 3d": 19, "Sr 4d": 9, "Ag 4d": 2, "the rest": 18}, "states_at_the_fermi_level_per_eV_per_atom_of_its_element": {"Sr 4d": 0.41, "Ca 3d": 0.44, "Ag 4d": 0.045, "Al 3p": 0.34}}, "ground_state": {"method": "r²SCAN", "program": "our DFT code", "energy_above_hull_meV_per_atom": 0, "magnetic_order": "none"}, "notes_on_the_results": {"notes": ["Within 1.5 eV of the Fermi level the density of states, per eV and atom and averaged over about 0.1 eV, is highest (0.50) at −1.20 eV. Within 1.5 eV of the Fermi level it is lowest (0.26) at +0.80 eV."]}, "run_times": {"this_property": ["Our DFT code, r²SCAN single point with density of states, 2 runs (12 atoms, 8×8×8 k-mesh, 14×14×14 k-mesh for the density of states): 30 to 38 s each on 16 vCPUs (AMD EPYC).", "Of these, the runs added for the analysis of the shells (methods run: r²SCAN) used 8.0 vCPU-minutes.", "Of these, the runs added for the analysis of the Fermi level (methods run: r²SCAN) used 10 vCPU-minutes.", "A calculation may also rest on runs that weren't added for it."]}}